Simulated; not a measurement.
{"formula": "Mo4N3", "space_group": "Imm2", "property": "relaxed structure and formation energy", "method": {"name": "r²SCAN", "program": "dft", "known_error": "On compounds other than oxides and halides in our tests, it missed measured formation enthalpies by 0.06 eV per atom and volumes by 1.6% on average."}, "notes": ["A learned potential took the relaxation's first steps, and DFT finished it. No distortion of lower symmetry was looked for, except any that an order of spins or orbitals brings, so the crystal may be unstable against one.", "The hull is built from a list of measured and predicted phases of these elements, in the same method. Most of those were relaxed by a learned potential and then loosely by DFT, which in a few left the potential's cell as it was.", "In our tests the cohesive energies of 22 transition metals missed by 0.4 eV per atom on average, and a compound carries its elements' errors in proportion.", "The states at the Fermi level are averaged over about 0.1 eV.", "A label such as Mo1 counts that element's sites, in the structure's order.", "The formation energy is relative to bcc Mo and N₂ molecules.", "Our list of phases has no other structure of this formula, so none was compared."], "structure": {"cell": {"a": 2.855, "b": 7.098, "c": 7.492}, "sites": [["Mo", "2a", 0, 0, 0], ["Mo", "2a", 0, 0, 0.3491], ["Mo", "4d", 0, 0.2039, 0.672], ["N", "2b", 0, 0.5, 0.0621], ["N", "4d", 0, 0.2999, 0.3862]], "relaxed_in": "r²SCAN", "before_relaxation": {"source": "a calculated one from the Open Quantum Materials Database", "space_group": "Imm2", "cell": {"a": 2.871, "b": 7.126, "c": 7.523}, "sites": [["Mo", "2a", 0, 0, 0], ["Mo", "2a", 0, 0, 0.3495], ["Mo", "4d", 0, 0.204, 0.6723], ["N", "2b", 0, 0.5, 0.0623], ["N", "4d", 0, 0.3, 0.3872]]}}, "values": {"formation_energy_eV_per_atom": -0.464, "energy_above_hull_meV_per_atom": 4, "cohesive_energy_eV_per_atom": 5.73, "band_gap_eV": 0.0, "states_at_fermi_level_per_eV_per_atom": 0.41, "unenhanced_sommerfeld_coefficient_mJ_per_K2_per_mol_of_atoms": 0.96, "density_g_per_cm3": 9.31, "volume_Å3_per_atom": 10.85, "magnetic_order": "none", "dimensions_of_bonding": 3, "is_polar": true, "nearest_neighbours_Å": {"Mo–N": 2.14}, "neighbours": {"Mo1": "4 N at 2.19 Å and 9 Mo (1 at 2.62, 6 at 2.85 and 2 at 2.86 Å)", "Mo2": "4 N (2 at 2.14 and 2 at 2.15 Å) and 9 Mo at 2.62 to 2.87 Å", "Mo3": "5 N (2 at 2.15, 2 at 2.19 and 1 at 2.25 Å) and 9 Mo at 2.82 to 2.89 Å", "N1": "6 Mo (2 at 2.14 and 4 at 2.19 Å)", "N2": "6 Mo (3 at 2.15, 2 at 2.19 and 1 at 2.25 Å)"}, "lowest_mixture_of_other_formulas": [{"formula": "Mo5N6", "space_group": "P6_3/mcm", "share_of_atoms": 0.786, "formation_energy_eV_per_atom": -0.595, "structure_is_by_analogy": true}, {"formula": "Mo", "share_of_atoms": 0.214}], "energy_above_that_mixture_meV_per_atom": 4}, "notes_on_the_results": {"notes": ["The relaxed crystal is itself among the listed phases, one from OQMD.", "No lower state came from starting with parallel spins."]}, "run_times": {"relaxation_and_ground_state": ["The learned potential PET-MAD, first guess at the structure, which DFT may not use (7 atoms): 11 s on 4 vCPUs (AMD EPYC).", "r²SCAN single point, 5 runs (7 atoms): from 7 s (432 k-points, light settings) to 45 s (432 k-points, spin-polarised, light settings) on 4 vCPUs (AMD EPYC), summing to 1.9 min.", "r²SCAN relaxation, 2 runs (7 atoms): 21 s (1,296 k-points, 4 steps) and 31 s (640 k-points, 8 steps) on 16 vCPUs (AMD EPYC).", "r²SCAN single point with band energies (7 atoms, 640 k-points, bands at 463 k-points): 11 s on 16 vCPUs (AMD EPYC).", "Together these used 25 vCPU-minutes."]}}